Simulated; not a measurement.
{"formula": "NiRhAl2", "space_group": "P4/mmm", "property": "relaxed structure and formation energy", "method": {"name": "r²SCAN", "program": "dft", "known_error": "On alloys and other crystals with few anions or none in our tests, it missed measured formation enthalpies by 0.05 eV per atom and volumes by 1.5% on average. Its competing phases and elements may have used any of our builds. Put on one zero, their energies agreed within 0.13 meV per atom in nine of ten, but about one magnetic run in fifty ended in another state."}, "notes": ["A learned potential took the relaxation's first steps, and DFT finished it. No distortion of lower symmetry was looked for, except any that an order of spins or orbitals brings, so the crystal may be unstable against one.", "The hull is built from a list of measured and predicted phases of these elements, in the same method. Most of those were relaxed by a learned potential and then loosely by DFT, which in a few left the potential's cell as it was.", "In our tests the cohesive energies of 22 transition metals missed by 0.4 eV per atom on average, and a compound carries its elements' errors in proportion.", "The states at the Fermi level are averaged over about 0.1 eV.", "The formation energy is relative to ferromagnetic fcc Ni, fcc Rh and fcc Al.", "Our list of phases has no other structure of this formula, so none was compared."], "structure": {"cell": {"a": 2.939, "c": 5.796}, "sites": [["Ni", "1a", 0, 0, 0], ["Rh", "1b", 0, 0, 0.5], ["Al", "2h", 0.5, 0.5, 0.2391]], "relaxed_in": "r²SCAN", "before_relaxation": {"source": "a calculated one, made by putting other elements into a structure from the Materials Project or the Crystallography Open Database and relaxing it with the learned potential PET-OMat", "space_group": "P4/mmm", "cell": {"a": 2.96, "c": 5.852}, "sites": [["Ni", "1a", 0, 0, 0], ["Rh", "1b", 0, 0, 0.5], ["Al", "2h", 0.5, 0.5, 0.239]]}}, "values": {"formation_energy_eV_per_atom": -0.897, "energy_above_hull_meV_per_atom": 24, "cohesive_energy_eV_per_atom": 5.22, "band_gap_eV": 0.0, "states_at_fermi_level_per_eV_per_atom": 0.39, "unenhanced_sommerfeld_coefficient_mJ_per_K2_per_mol_of_atoms": 0.92, "density_g_per_cm3": 7.15, "volume_Å3_per_atom": 12.52, "magnetic_order": "none", "dimensions_of_bonding": 3, "is_polar": false, "nearest_neighbours_Å": {"Ni–Al": 2.5, "Rh–Al": 2.57}, "neighbours": {"Ni": "8 Al at 2.50 Å, 2 Rh at 2.90 Å and 4 Ni at 2.94 Å", "Rh": "8 Al at 2.57 Å, 2 Ni at 2.90 Å and 4 Rh at 2.94 Å", "Al": "4 Ni at 2.50 Å, 4 Rh at 2.57 Å and 6 Al (1 at 2.77, 4 at 2.94 and 1 at 3.02 Å)"}, "lowest_mixture_of_other_formulas": [{"formula": "NiAl", "space_group": "Pm-3m", "share_of_atoms": 0.5, "formation_energy_eV_per_atom": -0.676, "structure_is_from": "the Materials Project"}, {"formula": "RhAl", "space_group": "Pm-3m", "share_of_atoms": 0.5, "formation_energy_eV_per_atom": -1.167, "structure_is_from": "the Materials Project"}], "energy_above_that_mixture_meV_per_atom": 24}, "notes_on_the_results": {"notes": ["The relaxed crystal is itself among the listed phases, one built by analogy with a form of CoNiAl₂.", "No lower state came from starting with parallel or opposed spins."]}, "run_times": {"relaxation_and_ground_state": ["The learned potential PET-OMat, first guess at the structure, which DFT may not use (4 atoms): 5 s on 4 vCPUs (AMD EPYC).", "r²SCAN single point, 9 runs: from 4 s to 9 s (both of those: 4 atoms, 576 k-points, spin-polarised, light settings) on 4 vCPUs (AMD EPYC), summing to 61 s.", "r²SCAN relaxation (4 atoms, 810 k-points, 6 steps): 9 s on 4 vCPUs (AMD EPYC).", "r²SCAN relaxation (4 atoms, 4,096 k-points, 5 steps): 7 s on 16 vCPUs (AMD EPYC).", "r²SCAN single point with band energies (4 atoms, 968 k-points, bands at 364 k-points): 5 s on 4 vCPUs (AMD EPYC).", "Together these used 7.2 vCPU-minutes."]}}